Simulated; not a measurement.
{"formula": "CoSb3", "space_group": "Im-3", "property": "the optical frequencies, with the atoms that move in each", "method": {"name": "lattice dynamics at Γ, starting from the crystal as relaxed in B3LYP", "program": "our DFT code", "run_in": "B3LYP", "as_run": ["Our DFT code calculated the vibrations at Γ by perturbation theory in B3LYP, for the relaxed crystal. The force constants come from a coarser k-mesh than usual, and are corrected by the change that r²SCAN shows between the two."], "in_general": "The harmonic frequencies at the zone centre of the primitive cell are calculated in the ground state's own method and magnetic order, for a metal or an insulator. They leave out the longitudinal shift, anharmonicity and the rest of the zone, so they can't show that a crystal is stable. Against 15 or more crystals' measurements, r²SCAN's and HSE06's highest frequency was typically 2 or 3% off, more if soft. Our DFT code gives the force constants, or VASP the forces on displaced atoms, from which our own scripts take them. The scripts impose the crystal's symmetry and the acoustic sum rule, and find the modes."}, "notes": ["Our DFT code calculated the vibrations at Γ by perturbation theory in B3LYP, for the relaxed crystal. The force constants come from a coarser k-mesh than usual, and are corrected by the change that r²SCAN shows between the two."], "structure": {"cell": {"a": 9.187}, "sites": [["Co", "8c", 0.25, 0.25, 0.25], ["Sb", "24g", 0, 0.1569, 0.3355]], "relaxed_in": "B3LYP", "starting_structure": "a measured one from the Crystallography Open Database"}, "values": {"lowest_optical_vibration_at_Γ_in_cm⁻¹": 82, "highest_vibration_at_Γ_without_the_longitudinal_shift_in_cm⁻¹": 254}, "notes_on_the_results": {"notes": ["Optical vibrations at Γ in cm⁻¹, each with the element that has the largest share of its kinetic energy: 82 (×3, 99% Sb), 87 (×3, 100% Sb), 110 (×3, 100% Sb), 116 (80% Sb), 117 (×3, 92% Sb), 131 (×2, 79% Sb), 134 (×2, 100% Sb), 141 (×3, 96% Sb), 144 (×3, 100% Sb), 148 (100% Sb), 165 (×3, 100% Sb), 173 (×3, 86% Sb), 177 (100% Sb), 184 (×2, 100% Sb), 231 (×3, 87% Co), 238 (×3, 87% Co), 239 (80% Co), 247 (×2, 79% Co), 254 (×3, 85% Co). In a polar crystal these are the transverse frequencies.", "Each element's frequency in cm⁻¹, if one of its atoms moved in every primitive cell, all in step, with the other atoms held, as a root mean square over sites and directions: Co 227 and Sb 139. The root mean square of all the frequencies at Γ, with the three acoustic ones as zero, is 166 cm⁻¹."]}, "run_times": {"this_calculation": ["Our DFT code, B3LYP DFPT Γ-point phonons with their ground state (16 atoms, 3×3×3 k-mesh): 24 min on 32 vCPUs (Intel Xeon).", "Our DFT code, r²SCAN DFPT Γ-point phonons with their ground state, 2 runs (16 atoms): 2.4 min (3×3×3 k-mesh) and 16 min (5×5×5 k-mesh) on 16 vCPUs.", "Together these used 18 vCPU-hours."]}}